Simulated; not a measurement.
{"formula": "CrPaTaO6", "space_group": "C2/c", "property": "band gap", "method": {"name": "HSE06, without phonons or spin–orbit coupling, but for the values that name the coupling", "program": "dft", "known_error": "In our tests on 44 magnetic insulators of 3d metals, HSE06 missed the measured gap, mostly an edge of absorption, by 0.7 eV on average, and was usually too wide."}, "notes": ["The least direct gap is taken within one spin.", "HSE06's band edges were sought on its k-mesh, at points where the ground state's bands lie at or near their edges, and where its own levels pointed to a narrower gap. So a place that symmetry doesn't fix is usually taken from those bands, and is only rough.", "Excitations within a partly filled d shell can absorb light far below this gap.", "That is with the moments along c, and is only an estimate, since a magnet's band edges may be other states in the two methods.", "Coordinates of k are in the reciprocal axes of the conventional cell.", "The remaining notes are on the crystal's structure and ground state.", "Few compounds of Pa have been made, so a missing competing phase is likelier than usual.", "r²SCAN+U can choose the wrong magnetic order, or give one to a crystal that really has none.", "With a U, an order of the d orbitals can distort a crystal far more than it really does."], "caution": "The crystal's structure or ground state is in some doubt; see the notes after the results.", "structure": {"cell": {"a": 5.93, "b": 9.08, "c": 9.199, "beta": 99.73}, "sites": [["Cr", "4a", 0, 0, 0], ["Pa", "4e", 0, 0.3265, 0.25], ["Ta", "4e", 0, 0.6728, 0.25], ["O", "8f", 0.0989, 0.4899, 0.6368], ["O", "8f", 0.1348, 0.1732, 0.6336], ["O", "8f", 0.1801, 0.1642, 0.1326]], "relaxed_in": "r²SCAN+U (U = 1 eV on Cr)", "starting_structure": "a calculated one from the Alexandria database"}, "values": {"band_gap_eV": 3.2, "gap_type": "indirect", "valence_top_at": "zone-boundary point k = (0.5, 0.5, 0)", "conduction_bottom_at": "near k = (0.23, 0.06, −0.29)", "least_direct_gap_eV": 3.31, "least_direct_gap_at": "near k = (0.4, 0, −0.4)", "band_gap_with_spin_orbit_eV": 3.13, "sizes_of_the_largest_moments_within_atomic_spheres_μB": {"Cr": 3.17}}, "ground_state": {"method": "r²SCAN+U", "program": "dft", "energy_above_hull_meV_per_atom": 174, "band_gap_eV": 1.87, "band_gap_with_spin_orbit_eV": 1.8, "magnetic_order": "ferromagnetic", "kind_of_order_is_decided_in_this_method": false}, "notes_on_the_results": {"notes": ["Both edges belong to the majority spin.", "The gap with spin–orbit coupling is HSE06's, less the 0.07 eV that the coupling takes from the gap in r²SCAN+U on this structure.", "The remaining notes are on the crystal's structure and ground state.", "The crystal's relaxation began in space group P-31c with 18 atoms in the primitive cell, and didn't keep that symmetry.", "The lowest calculated mixture of competing phases rests on the fitted energy of Cr, with which that metal's compounds are usually off by 0.1 eV for each of its atoms, and seldom by over 0.3. Alloys and other metal-rich compounds of Cr are left out in r²SCAN+U, and one of them might lower the mixture.", "The magnetic order is undecided, since the lowest states are too close to rank with confidence.", "The gap depends on the order: in r²SCAN+U and on the same k-points, another state, with opposed spins and no net moment, has a gap that is 0.07 eV wider."]}, "run_times": {"this_property": ["HSE06 single point with band energies (18 atoms, 30 k-points, bands at 7 k-points, spin-polarised): 3.9 min on 16 vCPUs (Intel Xeon)."]}}